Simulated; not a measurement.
{"material": "amorphous Hf₉₅Al₅ oxide", "nominal_atomic_percent": {"Al": 1.68, "Hf": 31.93, "O": 66.39}, "how_its_cells_were_made": "The learned potential PET-MAD-S 1.6 cooled 6 melts of about 101 atoms (starting temperature 4300 to 4500 K) at 94 to 98 K/ps, with its pressure corrected to DFT's, to 45% of their starting temperature, and then to 300 K in a few ps. VASP, in r²SCAN+rVV10 without spin, then relaxed each glass's atoms and volume at 0 K. Springs kept the hot anions from pairing. So fast a quench leaves more disorder than a real glass has, and the composition may really crystallise or unmix.", "cell": "Number 3 of 6. One cell's values scatter about the glass's.", "atoms_in_the_cell": {"Al": 2, "Hf": 32, "O": 67}, "structure": {"method": "A learned potential's quench, last relaxed in r²SCAN+rVV10 by our DFT code.", "cubic_cell_side_angstrom": 10.653, "positions_angstrom": {"Al": [[8.81, 6.03, 0.68], [1.43, 5.74, 7.28]], "Hf": [[9.44, 0.98, 1.47], [6.47, 3.31, 0.31], [1.42, 6.8, 10.52], [8.38, 0.98, 8.98], [3.13, 8.44, 2.9], [9.38, 6.47, 5.9], [1.35, 10.0, 6.31], [6.75, 4.71, 5.63], [9.74, 4.39, 8.72], [3.25, 2.61, 6.22], [9.48, 8.16, 8.72], [3.8, 0.9, 1.06], [8.54, 3.51, 3.3], [1.28, 1.34, 9.39], [6.65, 5.75, 8.73], [3.13, 5.48, 2.4], [1.26, 4.47, 4.67], [10.16, 2.22, 6.18], [4.87, 2.87, 3.45], [3.99, 8.27, 8.35], [3.33, 3.95, 9.73], [6.48, 0.02, 2.72], [4.57, 0.85, 8.68], [4.55, 10.03, 5.51], [6.7, 1.49, 6.2], [1.55, 0.57, 3.46], [8.46, 9.46, 5.82], [9.08, 8.61, 2.68], [6.61, 8.83, 10.56], [6.21, 6.05, 2.59], [3.99, 6.36, 5.79], [0.73, 3.6, 1.07]], "O": [[10.3, 5.3, 10.61], [4.51, 6.99, 2.1], [5.36, 10.05, 1.04], [4.69, 1.15, 6.72], [7.68, 9.57, 3.92], [0.89, 1.04, 7.46], [6.56, 1.59, 8.26], [3.26, 1.73, 2.81], [0.65, 1.77, 2.09], [6.59, 3.98, 3.59], [1.49, 2.58, 5.3], [2.08, 9.24, 4.49], [5.65, 7.38, 9.38], [1.98, 7.21, 1.74], [7.07, 7.65, 1.67], [8.63, 0.67, 6.68], [10.38, 9.15, 7.15], [2.94, 0.28, 9.9], [0.5, 3.18, 9.68], [0.66, 6.15, 5.58], [1.13, 4.74, 2.7], [7.55, 4.92, 1.43], [10.18, 0.67, 10.15], [8.15, 6.91, 9.86], [5.19, 3.27, 5.63], [9.61, 6.91, 1.93], [8.17, 7.82, 6.94], [5.68, 6.15, 4.54], [2.41, 4.95, 0.59], [5.26, 4.62, 9.76], [3.15, 9.93, 7.4], [4.83, 9.45, 3.59], [10.41, 10.1, 2.52], [7.97, 2.93, 5.54], [9.52, 8.08, 4.66], [7.8, 4.25, 9.61], [8.06, 9.6, 9.26], [8.03, 9.99, 1.35], [0.09, 8.22, 10.15], [8.13, 1.53, 2.98], [2.55, 10.13, 1.96], [4.83, 2.18, 10.21], [5.69, 1.85, 1.85], [8.34, 5.49, 4.48], [3.04, 2.52, 8.24], [2.62, 7.14, 7.17], [4.73, 8.16, 6.29], [2.94, 6.68, 4.12], [7.76, 1.74, 0.06], [3.31, 4.09, 3.97], [9.26, 2.53, 8.08], [5.72, 1.11, 4.34], [2.73, 4.7, 6.34], [5.33, 9.76, 9.1], [2.42, 2.47, 0.31], [2.89, 7.87, 9.85], [6.51, 10.1, 6.15], [10.14, 3.45, 4.43], [5.48, 5.52, 7.09], [8.09, 5.2, 7.19], [2.07, 5.31, 8.91], [4.88, 4.41, 1.84], [2.91, 0.73, 5.2], [10.38, 6.38, 7.98], [9.45, 3.19, 1.52], [0.2, 4.1, 6.99], [0.1, 0.42, 5.06]]}}, "density": {"method": "The volume that VASP's r²SCAN+rVV10 gave after the learned potential's quench.", "known_error": "It was 4% from the measured density (root mean square) in 45 oxide glasses and dense films.", "g_per_cm3": 9.39}, "thermal_conductivity": {"method": "Calculated by the harmonic theory of Allen and Feldman, in r²SCAN+rVV10 without spin, by our plane-wave PAW DFT code. That relaxed the cell's atoms again at its volume, to 0.003 eV/Å, and found its force constants by perturbation theory, at 500 eV and Γ. They were interpolated to 4×4×4 wavevectors, with the long-ranged forces of the Born charges. A mode's diffusivity sums its couplings to the others by the heat flux, and we gave that sum's delta function a Gaussian's standard deviation of 1.2 meV, which is four spacings of the lower half of the modes. The modes have Bose–Einstein statistics, and the structure is frozen at every temperature. Anharmonicity, the long free paths of sound waves, any electrons' heat and a film's interfaces are left out.", "known_error": "It usually reads low, and it failed its check on films. For about 55 bulk oxide glasses at room temperature, it gave a median 0.8 of the measured value, and 0.65 to 1.1 for eight in ten. About a quarter of those were measured as diffusivities, which we multiplied by our own heat capacities. For 19 oxide and nitride films the median was 0.8 too, but that range was 0.5 to 1.6, and it predicted the changes between one laboratory's films no better than assuming none. In–Zn and In–Ga–Zn oxides read 0.45 to 0.75, and no oxide of Hf or Zr could be checked. Other temperatures are nearly unchecked, and the cold values can be much lower still, as Si₃N₄'s was at 100 K.", "at_300_k_w_per_m_k": 0.871, "along_x_y_and_z_at_300_k_w_per_m_k": [0.881, 0.861, 0.869], "by_temperature_w_per_m_k": {"100 K": 0.412, "150 K": 0.576, "200 K": 0.705, "250 K": 0.801, "300 K": 0.871, "400 K": 0.958, "500 K": 1.01, "600 K": 1.04}}, "dielectric_response": {"method": "Perturbation theory in r²SCAN+rVV10 by our DFT code, on a shifted 2×2×2 mesh, with the ions' part from the harmonic modes at Γ. One soft mode can dominate that part in a cell.", "known_error": "These weren't themselves checked against measurements. In 356 oxide cells both constants were a median 2% above those of a method in VASP, whose static constant erred by about 25% against measured oxides. That one was 1.6 to 1.8 times too high for five of nine films with much La or Zr, and only 0.4 to 0.6 of the four highest measured constants, those of Nb₂O₅, SrTa₂O₆, LaLuO₃ and a bismuth borate.", "electronic_dielectric_constant": 4.37, "static_dielectric_constant": 17.7, "mean_born_charges_e": {"Al": 3.18, "Hf": 4.95, "O": -2.46}}, "run_times": ["r²SCAN+rVV10 relaxation, perturbation theory with a field and Allen–Feldman sums in our DFT code (101 atoms): 926 s on 16 vCPUs (AMD EPYC)."]}